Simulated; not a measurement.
{"formula": "C12H10CuIN6", "space_group": "P-1", "property": "band gap", "method": {"name": "HSE06, without phonons or spin–orbit coupling, but for the values that name the coupling", "program": "dft", "known_error": ""}, "notes": ["The change that spin–orbit coupling makes to the gap is from HSE06 made self-consistent with it.", "Coordinates of k are in the reciprocal axes of the conventional cell.", "The remaining notes are on the crystal's structure and ground state.", "r²SCAN binds monovalent Cu in halides too weakly against divalent Cu and the metal, by 0.3 to 0.5 eV for each Cu atom in our tests against measurement. So it makes the real CuCl, CuBr and CuI unstable, and halides with less Cu too stable."], "caution": "The crystal's structure or ground state is in some doubt; see the notes after the results.", "values": {"band_gap_eV": 2.27, "gap_type": "indirect, but nearly direct", "valence_top_at": "zone-boundary point k = (0.5, 0.5, 0.5)", "conduction_bottom_at": "zone-boundary point k = (0, 0, 0.5)", "least_direct_gap_eV": 2.29, "least_direct_gap_at": "zone-boundary point k = (0, 0, 0.5)", "band_gap_with_spin_orbit_eV": 2.21, "least_direct_gap_with_spin_orbit_eV": 2.22}, "structure": {"cell": {"a": 8.018, "b": 8.976, "c": 10.096, "alpha": 74.92, "beta": 74.41, "gamma": 65.48}, "sites": [["Cu", "2i", 0.04, 0.499, 0.1184], ["C", "2i", 0.1194, 0.8091, 0.1079], ["C", "2i", 0.1776, 0.4423, 0.3652], ["C", "2i", 0.2048, 0.921, 0.6099], ["C", "2i", 0.1858, 0.6038, 0.2998], ["C", "2i", 0.1855, 0.9053, 0.1516], ["C", "2i", 0.2105, 0.1978, 0.4906], ["C", "2i", 0.266, 0.7803, 0.7083], ["C", "2i", 0.2674, 0.049, 0.5951], ["C", "2i", 0.2543, 0.6925, 0.3514], ["C", "2i", 0.2545, 0.8452, 0.2752], ["C", "2i", 0.3857, 0.7719, 0.7896], ["C", "2i", 0.4384, 0.9067, 0.7691], ["N", "2i", 0.1013, 0.3694, 0.3121], ["N", "2i", 0.1244, 0.2159, 0.389], ["N", "2i", 0.1198, 0.6611, 0.1787], ["N", "2i", 0.2441, 0.3387, 0.4795], ["N", "2i", 0.331, 0.3728, 0.565], ["N", "2i", 0.3829, 0.0418, 0.6734], ["H", "2i", 0.0664, 0.849, 0.0113], ["H", "2i", 0.1086, 0.9316, 0.5478], ["H", "2i", 0.1862, 1.0236, 0.0894], ["H", "2i", 0.218, 0.6794, 0.7239], ["H", "2i", 0.2275, 0.4477, 0.6302], ["H", "2i", 0.3102, 0.6411, 0.4466], ["H", "2i", 0.3075, 0.9171, 0.3121], ["H", "2i", 0.3864, 0.2603, 0.6271], ["H", "2i", 0.4357, 0.6644, 0.8684], ["H", "2i", 0.4701, 0.0944, 0.1682], ["I", "2i", 0.2928, 0.3409, 0.9319]], "relaxed_in": "r²SCAN+rVV10", "starting_structure": "a measured one from the Crystallography Open Database"}, "ground_state": {"method": "r²SCAN+rVV10", "program": "dft", "energy_above_hull_meV_per_atom": 248, "band_gap_eV": 1.21, "band_gap_with_spin_orbit_eV": 1.2, "magnetic_order": "none"}, "notes_on_the_results": {"notes": ["The remaining notes are on the crystal's structure and ground state.", "Its volume ends 7% smaller and its cell's a ends 6% shorter than in the measured structure from which it began. The calculation leaves out thermal and zero-point expansion."]}, "run_times": {"this_property": ["HSE06 single point with band energies (60 atoms, 18 k-points, bands at 6 k-points): 50 s on 32 vCPUs (Intel Xeon).", "HSE06 single point with band energies (60 atoms, 8 k-points, bands at 3 k-points): 49 s on 16 vCPUs (Intel Xeon).", "HSE06+SOC single point with band energies (60 atoms, 8 k-points, bands at 3 k-points): 3.7 min on 32 vCPUs (Intel Xeon).", "Together these used 2.6 vCPU-hours."]}}